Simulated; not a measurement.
{"formula": "LaRu3Si2", "space_group": "P6/mmm", "property": "Bader charges", "method": {"name": "r²SCAN, with Bader's analysis of the density", "program": "our DFT code", "known_error": "In our tests on over 100 crystals, our DFT code's and VASP's mean charges of an element differed by 0.01 e in the median, and by about 0.3 e at most, in perchlorates, where our DFT code's match a calculation with all the electrons."}, "notes": ["A Bader charge is not an oxidation state: in a salt it's usually smaller, and in an alloy it also counts how the atoms share the space.", "Our own script averages the atoms' charges, and gives any maximum of the density on a bond between two like atoms of a non-metal or metalloid to those atoms.", "Electrons between the atoms, as in an electride, count as an atom's unless the density has a maximum there."], "structure": {"cell": {"a": 5.937, "c": 3.277}, "sites": [["La", "1a", 0, 0, 0], ["Ru", "3g", 0.5, 0, 0.5], ["Si", "2c", "1/3", "2/3", 0]], "relaxed_in": "r²SCAN", "starting_structure": "a calculated one from the Alexandria database"}, "values": {"mean_charges_e": {"La": 1.53, "Ru": -0.9, "Si": 0.59}, "mean_basin_volumes_Å3": {"La": 20.6, "Ru": 19.0, "Si": 11.2}}, "ground_state": {"method": "r²SCAN", "program": "our DFT code", "energy_above_hull_meV_per_atom": 94, "magnetic_order": "none"}, "notes_on_the_results": {"notes": ["The remaining notes are on the crystal's structure and ground state.", "The crystal's relaxation began in space group P6_3/mcm with 12 atoms in the primitive cell, and ended within 0.03 Å of the higher symmetry of space group P6/mmm."]}, "run_times": {"this_property": ["Our DFT code, r²SCAN single point with Bader charges (6 atoms, 1,215 k-points): 34 s on 4 vCPUs (Intel Xeon)."]}}